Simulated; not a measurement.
{"formula": "YZnAsO", "space_group": "P4/nmm", "property": "Seebeck coefficient against doping and temperature", "of": {"carriers": "electrons"}, "method": {"name": "Boltzmann equation at a constant relaxation time, on HSE06's bands with spin–orbit coupling, as our own script fitted them to its levels and r²SCAN's", "program": "The DFT code and BoltzTraP2 26.3.1"}, "notes": ["BoltzTraP2 interpolated the bands from 544 k-points that symmetry leaves distinct, and misses further points near the edges by about 4 meV.", "Each mass is that of one parabolic band with as many electrons and the same conductivity or Seebeck coefficient.", "The values without an axis are for grains of all orientations side by side.", "While one sign of carrier conducts, the coefficient depends on how the relaxation time changes with energy, and not on its length. The second set of values has scattering in proportion to the density of states, which in doped crystals missed measurements by more, nearly always falling short, and sometimes had the wrong sign.", "Doping only moves the Fermi level in the static crystal's bands, which is crude at 10²¹ per cm³. Phonon drag and polarons are left out, and whether the crystal can be so doped or so heated isn't calculated.", "The remaining notes are on the crystal's structure and ground state.", "The gap in r²SCAN is typically 20 to 30% too narrow, by our tests."], "caution": "Some of these results are doubtful; see the notes after them.", "structure": {"origin_choice": 2, "cell": {"a": 3.938, "c": 8.88}, "sites": [["Y", "2c", 0.25, 0.25, 0.3783], ["Zn", "2a", 0.75, 0.25, 0], ["As", "2c", 0.25, 0.25, 0.8197], ["O", "2b", 0.75, 0.25, 0.5]], "relaxed_in": "r²SCAN", "starting_structure": "a calculated one from the Materials Project"}, "values": {"net_doping_per_cm3": [1e+18, 1e+19, 1e+20, 1e+21], "seebeck_coefficient_microvolt_per_K": {"300 K": [-335, -160, -124, -68], "600 K": [-568, -378, -235, -124], "900 K": [-697, -500, -318, -167]}, "seebeck_coefficient_with_scattering_by_density_of_states_microvolt_per_K": {"300 K": [-263, -76, 66, -36], "600 K": [-411, -215, -37, -21], "900 K": [-506, -308, -120, -33]}, "seebeck_coefficient_by_axis_microvolt_per_K": {"a": {"300 K": [-331, -154, -112, -71], "600 K": [-557, -367, -226, -129], "900 K": [-693, -497, -317, -173]}, "c": {"300 K": [-426, -300, -219, -59], "600 K": [-669, -474, -288, -100], "900 K": [-720, -522, -326, -133]}}, "conductivity_over_relaxation_time_1e18_per_ohm_m_s": {"300 K": [0.21, 1.6, 6.2, 39], "600 K": [0.071, 0.68, 5.2, 37], "900 K": [0.047, 0.47, 4.4, 36]}, "conductivity_over_relaxation_time_by_axis_1e18_per_ohm_m_s": {"a": {"300 K": [0.3, 2.3, 8.3, 46], "600 K": [0.096, 0.91, 6.7, 46], "900 K": [0.062, 0.61, 5.6, 46]}, "c": {"300 K": [0.023, 0.21, 2.2, 23], "600 K": [0.022, 0.22, 2.2, 19], "900 K": [0.019, 0.19, 1.9, 16]}}, "undoped_seebeck_coefficient_microvolt_per_K": {"900 K": 122}, "undoped_seebeck_coefficient_with_scattering_by_density_of_states_microvolt_per_K": {"900 K": -576}, "undoped_seebeck_coefficient_by_axis_microvolt_per_K": {"a": {"900 K": 188}, "c": {"900 K": -602}}, "undoped_conductivity_over_relaxation_time_1e18_per_ohm_m_s": {"900 K": 0.00029}, "undoped_conductivity_over_relaxation_time_by_axis_1e18_per_ohm_m_s": {"a": {"900 K": 0.0004}, "c": {"900 K": 7.3e-05}}, "undoped_carriers_of_each_sign_per_cm3": {"900 K": 2800000000000000.0}, "fermi_level_above_the_conduction_band_bottom_eV": {"300 K": [-0.03, 0.03, 0.12, 0.25], "600 K": [-0.19, -0.07, 0.06, 0.23], "900 K": [-0.38, -0.2, -0.02, 0.21]}, "conductivity_mass_in_electron_masses": {"300 K": [0.14, 0.17, 0.45, 0.73], "600 K": [0.4, 0.41, 0.54, 0.75], "900 K": [0.59, 0.6, 0.64, 0.78]}, "seebeck_mass_in_electron_masses": {"300 K": [0.29, 0.31, 1.0, 2.3], "600 K": [0.89, 0.95, 1.4, 2.3], "900 K": [1.6, 1.6, 1.8, 2.4]}, "highest_power_factor_over_relaxation_time_1e10_W_per_m_K2_s": {"300 K": 20, "600 K": 57, "900 K": 100}, "doping_at_that_power_factor_per_cm3": {"300 K": 5e+20, "600 K": 1e+21, "900 K": 1e+21}, "seebeck_coefficient_at_that_power_factor_microvolt_per_K": {"300 K": -96, "600 K": -124, "900 K": -167}, "with_a_coefficient_of_at_least_100_microvolt_per_K": {"highest_power_factor_over_relaxation_time_1e10_W_per_m_K2_s": {"300 K": 20}, "doping_at_that_power_factor_per_cm3": {"300 K": 5e+20}, "seebeck_coefficient_at_that_power_factor_microvolt_per_K": {"300 K": -101}}, "gap_of_these_bands_eV": 1.7}, "ground_state": {"method": "r²SCAN", "program": "dft", "energy_above_hull_meV_per_atom": 0, "magnetic_order": "none"}, "notes_on_the_results": {"notes": ["The bands are r²SCAN's, corrected by a fit to HSE06's own levels at 62 k-points. Near the edges the fit misses a point that is left out of it by about 12 meV, on average.", "The bands have a gap of 1.70 eV, against a gap of 1.53 eV in r²SCAN with spin–orbit coupling.", "Within 0.3 eV of their bottom, the conduction bands have minima at Γ (one valley), at a point near k = (0.43, 0.43, 0) (4 valleys, 0.14 eV higher) and at a point near k = (0.02, 0, 0) (4 valleys, 0.20 eV higher). Here k is in the reciprocal axes of the conventional cell. Near the conduction band's bottom the fit misses one of HSE06's own levels by 36 meV, so a valley there may be only the fit's, and the electrons' masses and coefficients may be well off. Valleys with a barrier of under 15 meV between them count as one.", "The undoped values hang on the gap, and the coefficient above all on the assumption that electrons and holes have the same relaxation time. At 900 K the two sets disagree even in its sign, so the bands alone don't settle it. At 900 K they hold only for a perfect crystal, since a real one's defects can outnumber so few carriers. At 900 K the coefficient can be tens of μV/K off, since the sums count no state over 18 kT from the Fermi level. At 300 and 600 K the gap is too wide for the sums to give them.", "The highest power factor is sought among the dopings of 10¹⁷ to 10²¹ per cm³ that give the coefficient the carriers' own sign, and leave the Fermi level within 0.5 eV of the gap. At 600 and 900 K it is still rising at one of those limits. At 300 K its coefficient is under 100 μV/K in size, so the carriers' own conduction of heat would leave a poor thermoelectric."], "on_the_method": {"known_error": "In our only tests with gaps over 1 eV in r²SCAN, on three oxides and TiCoSb, whose gaps reach 2.2 eV, it fell short of all 14 measured coefficients, typically by a third."}}, "run_times": {"this_property": ["r²SCAN+SOC single point with band energies, 7 runs (8 atoms, 64 k-points): from 7 s (bands at 31 k-points) to 22 s (bands at 139 k-points) on 16 vCPUs (AMD EPYC), summing to 1.8 min.", "r²SCAN+SOC single point with band energies, 2 runs (8 atoms, 64 k-points): 13 s (bands at 7 k-points) and 14 s (bands at 10 k-points) on 4 vCPUs (AMD EPYC).", "Gaussian-process model of a hybrid's correction to the bands, 4 runs: 2 s each on 4 vCPUs (Intel Xeon), summing to 8 s.", "HSE06+SOC single point with band energies, 3 runs (8 atoms, 36 k-points, light settings): from 65 s (bands at 16 k-points) to 74 s (bands at 20 k-points) on 16 vCPUs (AMD EPYC), summing to 3.5 min.", "BoltzTraP2, band interpolation and Boltzmann transport (8 atoms, 7 bands, 544 irreducible k-points): 16 s on 4 vCPUs (Intel Xeon).", "BoltzTraP2, band interpolation and search for valleys (8 atoms, 7 bands, 544 irreducible k-points): 16 s on 4 vCPUs (Intel Xeon).", "Together these used 88 vCPU-minutes."]}}